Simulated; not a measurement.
{"formula": "Mg11Ni4Sn9", "space_group": "Cmmm", "property": "relaxed structure and formation energy", "method": {"name": "r²SCAN", "program": "dft", "known_error": "On alloys and other crystals with few anions or none in our tests, it missed measured formation enthalpies by 0.05 eV per atom and volumes by 1.5% on average. Its competing phases and elements may have used any of our builds. Put on one zero, their energies agreed within 0.13 meV per atom in nine of ten, but about one magnetic run in fifty ended in another state."}, "notes": ["A learned potential took the relaxation's first steps, and DFT finished it. No distortion of lower symmetry was looked for, except any that an order of spins or orbitals brings, so the crystal may be unstable against one.", "The values with spin–orbit coupling rest on a further run, with no atom moved. All the others leave it out.", "The hull is built from a list of measured and predicted phases of these elements, in the same method. Most of those were relaxed by a learned potential and then loosely by DFT, which in a few left the potential's cell as it was.", "In our tests the cohesive energies of 22 transition metals missed by 0.4 eV per atom on average, and a compound carries its elements' errors in proportion.", "The states at the Fermi level are averaged over about 0.1 eV.", "A label such as Mg1 counts that element's sites, in the structure's order.", "The formation energy is relative to hcp Mg, ferromagnetic fcc Ni and grey Sn.", "Our list of phases has no other structure of this formula, so none was compared.", "r²SCAN puts grey tin, the reference for Sn, about 0.1 eV per atom too far below white tin, the metal (against the real difference in Mehl et al., arXiv:2010.07168). So a metal's formation energy can be about 0.1 eV too high for each Sn atom, as our fit to measured intermetallics also finds, with a wide scatter. That changes its energy above the hull only where elemental Sn is a competing phase."], "values": {"formation_energy_eV_per_atom": -0.148, "energy_above_hull_meV_per_atom": 103, "cohesive_energy_eV_per_atom": 2.93, "band_gap_eV": 0.0, "states_at_fermi_level_per_eV_per_atom": 0.38, "unenhanced_sommerfeld_coefficient_mJ_per_K2_per_mol_of_atoms": 0.9, "density_g_per_cm3": 5.35, "volume_Å3_per_atom": 20.3, "magnetic_order": "none", "formation_energy_with_spin_orbit_eV_per_atom": -0.148, "band_gap_with_spin_orbit_eV": 0.0, "states_at_fermi_level_with_spin_orbit_per_eV_per_atom": 0.38, "dimensions_of_bonding": 3, "is_polar": false, "nearest_neighbours_Å": {"Ni–Sn": 2.54, "Mg–Ni": 2.66, "Mg–Sn": 2.94, "Mg–Mg": 3.0}, "neighbours": {"Mg1": "2 Mg at 3.14 Å and 8 Sn at 3.14 Å", "Mg2": "4 Ni at 2.66 Å, 4 Mg (2 at 3.00 and 2 at 3.28 Å) and 6 Sn (2 at 3.22 and 4 at 3.40 Å)", "Mg3": "8 Sn (4 at 3.11 and 4 at 3.22 Å) and 4 Mg (1 at 3.14, 2 at 3.27 and 1 at 3.63 Å)", "Mg4": "4 Ni at 3.00 Å, 6 Sn (2 at 3.06 and 4 at 3.23 Å) and 5 Mg (2 at 3.23, 2 at 3.28 and 1 at 3.63 Å)", "Mg5": "2 Ni at 2.76 Å, 6 Sn (2 at 2.94, 2 at 2.95 and 2 at 3.36 Å) and 4 Mg at 3.00 to 3.27 Å [distorted cuboctahedron]", "Ni": "3 Sn (1 at 2.54, 1 at 2.61 and 1 at 2.63 Å), 6 Mg (2 at 2.66, 2 at 2.76 and 2 at 3.00 Å) and 1 Ni at 3.10 Å", "Sn1": "4 Ni at 2.54 Å and 8 Mg (4 at 3.06 and 4 at 3.22 Å) [distorted cuboctahedron]", "Sn2": "1 Ni at 2.63 Å, 8 Mg at 2.94 to 3.36 Å and 3 Sn (1 at 3.03, 1 at 3.37 and 1 at 3.46 Å) [cuboctahedron]", "Sn3": "1 Ni at 2.61 Å, 8 Mg at 2.95 to 3.40 Å and 2 Sn at 2.97 and 3.37 Å"}, "lowest_mixture_of_other_formulas": [{"formula": "MgNiSn", "space_group": "Pnma", "share_of_atoms": 0.5, "formation_energy_eV_per_atom": -0.274, "structure_is_from": "Alexandria"}, {"formula": "Mg2Sn", "space_group": "Fm-3m", "share_of_atoms": 0.438, "formation_energy_eV_per_atom": -0.26, "structure_is_from": "the Materials Project"}, {"formula": "Sn", "share_of_atoms": 0.062}], "energy_above_that_mixture_meV_per_atom": 103}, "structure": {"cell": {"a": 12.817, "b": 17.951, "c": 4.235}, "sites": [["Mg", "2a", 0, 0, 0], ["Mg", "4g", 0.3106, 0, 0], ["Mg", "4i", 0, 0.1749, 0], ["Mg", "4i", 0, 0.3769, 0], ["Mg", "8p", 0.2456, 0.3375, 0], ["Ni", "8q", 0.1571, 0.4137, 0.5], ["Sn", "2c", 0.5, 0, 0.5], ["Sn", "8q", 0.1181, 0.27, 0.5], ["Sn", "8q", 0.139, 0.0829, 0.5]], "relaxed_in": "r²SCAN", "before_relaxation": {"source": "a calculated one from the Alexandria database", "space_group": "Cmmm", "cell": {"a": 12.829, "b": 18.735, "c": 4.16}, "sites": [["Mg", "2a", 0, 0, 0], ["Mg", "4g", 0.3127, 0, 0], ["Mg", "4i", 0, 0.1691, 0], ["Mg", "4i", 0, 0.3771, 0], ["Mg", "8p", 0.2443, 0.3375, 0], ["Ni", "8q", 0.1504, 0.4066, 0.5], ["Sn", "2c", 0.5, 0, 0.5], ["Sn", "8q", 0.119, 0.2651, 0.5], ["Sn", "8q", 0.1419, 0.081, 0.5]]}}, "notes_on_the_results": {"notes": ["No lower state came from starting with parallel or opposed spins."]}, "run_times": {"relaxation_and_ground_state": ["The learned potential PET-OMat, first guess at the structure, which DFT may not use (24 atoms): 18 s on 4 vCPUs (Intel Xeon).", "r²SCAN single point (24 atoms, 24 k-points, spin-polarised): 42 s on 4 vCPUs (Intel Xeon).", "r²SCAN single point, 11 runs: from 17 s (24 atoms, 90 k-points, light settings) to 48 s (48 atoms, 45 k-points, spin-polarised, light settings) on 16 vCPUs (Intel Xeon), summing to 6.2 min.", "r²SCAN relaxation (24 atoms, 90 k-points, 7 steps): 29 s on 16 vCPUs (Intel Xeon).", "r²SCAN single point with band energies (24 atoms, 90 k-points, bands at 103 k-points): 43 s on 16 vCPUs (Intel Xeon).", "r²SCAN single point with density of states (24 atoms, 63 k-points, 504-point k-mesh for the density of states): 26 s on 16 vCPUs (Intel Xeon).", "r²SCAN+SOC single point with density of states (24 atoms, 63 k-points, 504-point k-mesh for the density of states): 2.5 min on 16 vCPUs (Intel Xeon).", "Together these used 2.8 vCPU-hours."]}}